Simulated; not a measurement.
{"material": "amorphous SiO₂/largely crystalline HfO₂ with an oxide layer of 75% Ag and 25% C", "family": "dipole layers between amorphous silica and largely crystalline hafnia", "design": {"dopant": "C", "codopant": "Ag", "share": 75}, "added_cations_1e14_per_cm2": {"Ag": 5.44, "C": 1.81}, "method": "Learned potentials made this structure. NEP89 quenched the two films, and PET-MAD relaxed them, and then, with every mass set to 25 u, melted the middle of the stack at 5000 K, held it at 3200 K for 4.5 ps, cooled it to 1400 K in 9 ps and then to 100 K, and relaxed it. r²SCAN at 500 eV (PAW, Γ point, dipole correction) then relaxed it for up to 12 steps, towards 0.12 eV/Å. Atoms tagged 0 stayed where the potentials put them, and those tagged 2 moved as one body. The undoped stacks' and crystalline oxides' values were calculated beforehand in the DFT code, with the same PAW files. A threshold shift is the vacuum step of a blank, which is the same stack with a layer of HfO₂, less this stack's. In trials with C alone, no chain of bonds joined the silica to the hafnia in 12 of 16 cells. The shift of such a cell is that of two separate faces with the oxide between them, and not of a bonded gate stack. About half of the carbon was free CO₂.", "check_against_measurements": "This method missed its check: for six elements, differences between mean shifts were 0.32 V off, where 0.25 was allowed and predicting no change gives 0.44. That supports a large change's direction, and not its size. The other quantities are unchecked. No measured shift was compared for Ag. No measured shift was compared for C.", "limits": "There is no silicon channel, gate metal or fixed charge, and the layer was put at the interface by hand. The potentials have no explicit long-range electrostatics. PET-MAD's energies favour large dipoles more than r²SCAN's do, so it probably exaggerates differences between layers. The slab's free faces can set its gap. The melt's height is fixed by an assumed volume for each oxide, which the added thickness mostly repeats.", "note": "This is one small glass. Its step scatters from glass to glass by 0.6 to 1.2 V, depending on the layer, so only the mean of many is a prediction. A state's shares are as the DFT code divides it among the atoms, and another division would give other shares.", "zero_of_the_shifts": "The blank only adds HfO₂ to HfO₂, which should shift nothing, yet its vacuum step lies 0.26 ± 0.05 V from that of the stack with no layer, for an unknown cause. So the zero of these shifts is unsure by about that much, and those from the blank were mostly more negative than the measured ones.", "threshold_shift_of_all_cells_V": {"mean": -0.906, "standard_error": 0.093, "cells": 125, "mean_from_the_stack_with_no_layer": -0.631}, "r2SCAN": {"vacuum_step_hafnia_less_silica_eV": -0.713, "slab_gap_eV": 0.441, "highest_filled_state_shares": {"O": 0.46, "Si": 0.01, "Hf": 0.01, "Ag": 0.51, "C": 0.0}, "lowest_empty_state_shares": {"O": 0.57, "Si": 0.01, "Hf": 0.01, "Ag": 0.4, "C": 0.0}, "threshold_shift_V": -0.715, "largest_force_left_eV_per_angstrom": 0.618, "dopants": {"Ag": {"effective_coordination_number": 2.75, "oxygen_bond_angstrom": 2.21, "share_of_its_oxygens_on_Si": 0.62, "share_of_its_oxygens_on_Hf": 0.54}, "C": {"effective_coordination_number": 1.5, "oxygen_bond_angstrom": 1.143, "share_of_its_oxygens_on_Si": 0.0, "share_of_its_oxygens_on_Hf": 0.33}}, "Si_O_Si_bridges": 45, "oxygens_on_one_Si": 6, "O_O_bonds": 0}, "structure_from_the_learned_potentials": {"cell_angstrom": [10.5, 10.5, 29.0], "elements": "O Si Si Si O O O Si O O O Si Si O Si O Si Si Si O Si O O Si O O O Si Si O O O O O Si O O Si O O Si O O O O Si O O Si O O O O Si O Si O O O Si Si O O Si O O O O O O O O O O O O O O O Hf O O O Hf O O O Hf O O Hf O Hf O O O O Hf O O O Hf O O Hf O O Hf Hf Hf O O O Hf O Hf O O O O O Hf Hf Hf Hf O O O Hf Hf O O Hf O O O Hf Hf Hf O Hf O O O O Ag C O Ag Ag O O Ag O O O Ag C Ag", "tags": "001111000001101110010001101001100011101001111100110101001111100011011110122121111112121212212111211222211221211221212212121221111222122211212221111111111111111", "positions_angstrom": [[3.377, 3.662, 5.902], [4.443, 4.417, 6.886], [7.264, 6.7, 9.012], [3.524, 0.63, 15.436], [8.014, 6.835, 12.744], [3.826, 7.494, 14.156], [4.053, 10.207, 8.351], [3.452, 9.07, 7.348], [10.32, 10.194, 5.716], [0.429, 7.787, 6.999], [9.6, 4.135, 7.214], [3.842, 1.05, 12.495], [4.975, 0.222, 9.638], [0.727, 4.237, 5.258], [4.902, 4.085, 12.31], [5.09, 1.814, 9.383], [0.846, 7.241, 11.371], [1.226, 7.245, 8.347], [0.24, 4.218, 8.332], [2.324, 7.249, 11.988], [5.361, 7.169, 6.83], [0.87, 9.965, 8.171], [9.397, 2.346, 5.225], [8.759, 8.307, 12.763], [0.708, 1.238, 10.061], [4.699, 8.564, 6.444], [0.384, 5.698, 11.404], [9.644, 3.925, 5.627], [10.428, 0.563, 8.846], [2.246, 1.209, 12.258], [9.057, 10.45, 9.476], [4.219, 6.012, 6.763], [7.773, 5.666, 7.858], [6.551, 6.678, 5.838], [1.543, 2.1, 11.123], [4.951, 4.118, 10.712], [10.07, 3.825, 9.72], [0.819, 9.331, 6.671], [3.73, 5.082, 12.894], [2.749, 7.837, 8.186], [1.814, 3.294, 6.105], [8.195, 8.004, 9.3], [4.903, 0.161, 16.218], [3.979, 0.173, 13.849], [8.717, 4.401, 11.946], [3.733, 6.791, 12.698], [6.019, 4.172, 6.494], [0.948, 5.666, 8.444], [7.913, 9.444, 10.012], [6.433, 10.019, 9.637], [9.992, 1.498, 7.592], [10.313, 8.12, 12.267], [1.41, 1.772, 5.695], [4.207, 3.122, 9.711], [2.364, 9.515, 6.22], [7.235, 5.285, 6.348], [5.016, 7.212, 11.86], [2.73, 2.823, 10.296], [0.777, 7.771, 9.835], [10.166, 4.287, 11.279], [7.508, 5.514, 11.939], [4.112, 3.984, 8.411], [5.928, 7.349, 8.358], [10.37, 1.303, 6.011], [7.984, 9.246, 11.635], [0.582, 3.126, 11.936], [1.483, 3.366, 7.703], [8.727, 9.01, 14.215], [4.59, 2.51, 12.681], [7.185, 5.87, 10.391], [4.409, 0.176, 11.203], [8.346, 4.826, 5.232], [10.394, 1.466, 18.037], [3.421, 5.311, 21.958], [10.42, 0.06, 21.954], [8.708, 1.403, 20.095], [6.919, 7.838, 21.767], [5.189, 3.932, 19.965], [3.404, 1.445, 18.16], [3.432, 8.11, 19.657], [5.173, 6.683, 20.123], [1.633, 1.393, 20.045], [1.645, 9.206, 19.84], [10.42, 3.837, 23.343], [10.389, 9.473, 18.008], [8.669, 2.543, 23.715], [8.69, 3.934, 19.888], [1.67, 1.174, 22.237], [3.436, 9.454, 18.146], [5.169, 7.796, 23.723], [3.421, 3.836, 23.34], [6.994, 1.427, 18.131], [5.172, 1.173, 22.237], [10.345, 6.674, 18.174], [1.681, 6.686, 20.053], [2.126, 10.428, 16.041], [3.419, 2.584, 21.754], [8.688, 0.154, 18.484], [5.187, 1.418, 20.049], [1.674, 4.983, 23.774], [3.42, 0.058, 21.951], [8.67, 6.429, 22.254], [1.669, 2.543, 23.708], [10.397, 4.183, 18.019], [1.629, 5.417, 18.31], [8.67, 10.24, 23.771], [10.421, 5.313, 21.962], [6.939, 8.082, 19.584], [10.419, 9.093, 23.35], [1.719, 0.094, 18.312], [6.907, 4.216, 18.108], [5.17, 2.542, 23.709], [10.413, 2.588, 21.756], [8.666, 5.401, 18.491], [5.171, 4.982, 23.773], [10.432, 8.072, 19.604], [10.411, 7.84, 21.768], [8.667, 7.797, 23.729], [3.202, 2.199, 15.334], [6.919, 2.586, 21.755], [1.769, 5.642, 16.276], [8.67, 1.176, 22.24], [6.918, 2.793, 19.614], [5.172, 6.425, 22.251], [6.922, 3.835, 23.342], [8.673, 9.204, 19.9], [7.022, 9.457, 17.949], [1.652, 3.93, 19.819], [5.18, 0.171, 18.308], [3.42, 9.091, 23.346], [6.922, 5.311, 21.959], [1.671, 10.238, 23.768], [10.451, 2.801, 19.601], [5.169, 10.238, 23.769], [1.667, 7.797, 23.721], [8.672, 4.984, 23.775], [5.18, 5.374, 18.556], [3.411, 2.816, 19.62], [6.92, 9.091, 23.349], [3.476, 4.26, 18.141], [1.67, 6.426, 22.251], [6.921, 0.058, 21.954], [3.418, 7.836, 21.766], [8.651, 6.659, 20.115], [6.071, 5.174, 15.215], [5.556, 8.925, 13.126], [5.506, 5.353, 16.163], [6.942, 6.675, 18.147], [6.928, 9.593, 15.474], [2.748, 4.29, 14.962], [8.719, 4.903, 15.917], [5.242, 9.2, 19.803], [0.197, 9.653, 15.152], [3.493, 6.762, 18.148], [6.354, 4.674, 12.716], [9.004, 2.696, 15.278], [1.345, 2.593, 16.56], [8.865, 3.794, 15.596], [3.218, 7.206, 16.072]]}, "structure_after_r2SCAN": {"cell_angstrom": [10.5, 10.5, 29.0], "elements": "O Si Si Si O O O Si O O O Si Si O Si O Si Si Si O Si O O Si O O O Si Si O O O O O Si O O Si O O Si O O O O Si O O Si O O O O Si O Si O O O Si Si O O Si O O O O O O O O O O O O O O O Hf O O O Hf O O O Hf O O Hf O Hf O O O O Hf O O O Hf O O Hf O O Hf Hf Hf O O O Hf O Hf O O O O O Hf Hf Hf Hf O O O Hf Hf O O Hf O O O Hf Hf Hf O Hf O O O O Ag C O Ag Ag O O Ag O O O Ag C Ag", "tags": "001111000001101110010001101001100011101001111100110101001111100011011110122121111112121212212111211222211221211221212212121221111222122211212221111111111111111", "positions_angstrom": [[3.377, 3.662, 5.902], [4.443, 4.417, 6.886], [7.255, 6.675, 9.015], [3.785, 0.221, 15.258], [8.095, 6.76, 12.646], [3.926, 7.471, 14.05], [4.053, 10.207, 8.351], [3.452, 9.07, 7.348], [10.32, 10.194, 5.716], [0.429, 7.787, 6.999], [9.6, 4.135, 7.214], [3.927, 0.964, 12.43], [5.031, 0.22, 9.568], [0.727, 4.237, 5.258], [4.959, 4.004, 12.31], [5.17, 1.808, 9.308], [0.875, 7.176, 11.346], [1.226, 7.245, 8.347], [0.24, 4.218, 8.332], [2.346, 7.12, 11.974], [5.361, 7.169, 6.83], [0.87, 9.965, 8.171], [9.397, 2.346, 5.225], [8.82, 8.228, 12.697], [0.728, 1.207, 10.072], [4.699, 8.564, 6.444], [0.357, 5.657, 11.373], [9.644, 3.925, 5.627], [10.428, 0.563, 8.846], [2.321, 1.146, 12.252], [9.076, 10.43, 9.48], [4.219, 6.012, 6.763], [7.773, 5.666, 7.858], [6.551, 6.678, 5.838], [1.607, 2.042, 11.119], [5.008, 4.051, 10.716], [10.084, 3.777, 9.71], [0.819, 9.331, 6.671], [3.777, 4.981, 12.903], [2.749, 7.837, 8.186], [1.814, 3.294, 6.105], [8.208, 7.962, 9.307], [5.215, -0.197, 15.965], [4.183, -0.08, 13.643], [8.738, 4.299, 11.925], [3.753, 6.649, 12.642], [6.019, 4.172, 6.494], [0.948, 5.666, 8.444], [7.94, 9.414, 9.99], [6.478, 9.998, 9.587], [9.992, 1.498, 7.592], [10.379, 8.085, 12.244], [1.41, 1.772, 5.695], [4.262, 3.088, 9.683], [2.364, 9.515, 6.22], [7.235, 5.285, 6.348], [5.016, 7.034, 11.751], [2.801, 2.743, 10.284], [0.797, 7.76, 9.838], [10.196, 4.218, 11.265], [7.546, 5.426, 11.902], [4.112, 3.984, 8.411], [5.928, 7.349, 8.358], [10.37, 1.303, 6.011], [8.013, 9.196, 11.615], [0.658, 3.092, 11.918], [1.483, 3.366, 7.703], [8.826, 8.883, 14.164], [4.68, 2.416, 12.661], [7.188, 5.799, 10.368], [4.45, 0.147, 11.101], [8.346, 4.826, 5.232], [10.748, 0.952, 17.756], [3.817, 4.803, 21.664], [10.816, -0.448, 21.661], [9.093, 0.92, 19.794], [7.315, 7.331, 21.474], [5.585, 3.449, 19.644], [3.771, 0.956, 17.886], [3.833, 7.633, 19.409], [5.559, 6.189, 19.81], [2.005, 0.915, 19.746], [2.038, 8.713, 19.555], [10.816, 3.329, 23.05], [10.769, 8.966, 17.72], [9.065, 2.036, 23.421], [9.097, 3.453, 19.576], [2.066, 0.666, 21.944], [3.846, 8.944, 17.842], [5.565, 7.288, 23.43], [3.817, 3.328, 23.047], [7.38, 0.946, 17.838], [5.568, 0.665, 21.944], [10.747, 6.186, 17.889], [2.07, 6.184, 19.759], [2.463, 9.923, 15.852], [3.815, 2.077, 21.46], [9.05, -0.352, 18.214], [5.58, 0.944, 19.75], [2.07, 4.476, 23.481], [3.816, -0.45, 21.658], [9.066, 5.921, 21.961], [2.065, 2.035, 23.415], [10.802, 3.692, 17.66], [2.013, 4.961, 18.056], [9.066, 9.732, 23.478], [10.817, 4.805, 21.668], [7.316, 7.6, 19.333], [10.815, 8.585, 23.056], [2.095, -0.392, 18.068], [7.304, 3.734, 17.794], [5.566, 2.034, 23.416], [10.809, 2.081, 21.463], [9.058, 4.928, 18.196], [5.567, 4.475, 23.48], [10.812, 7.575, 19.333], [10.807, 7.332, 21.475], [9.063, 7.289, 23.436], [3.332, 1.752, 15.106], [7.315, 2.079, 21.461], [2.294, 5.466, 15.975], [9.066, 0.668, 21.946], [7.32, 2.312, 19.32], [5.568, 5.917, 21.958], [7.318, 3.328, 23.049], [9.063, 8.715, 19.624], [7.361, 8.973, 17.713], [2.036, 3.455, 19.504], [5.571, -0.309, 18.082], [3.816, 8.584, 23.053], [7.318, 4.804, 21.666], [2.067, 9.731, 23.475], [10.838, 2.314, 19.31], [5.565, 9.73, 23.476], [2.063, 7.289, 23.428], [9.068, 4.477, 23.482], [5.604, 4.876, 18.242], [3.8, 2.347, 19.324], [7.316, 8.583, 23.056], [3.87, 3.8, 17.815], [2.066, 5.918, 21.958], [7.317, -0.45, 21.661], [3.814, 7.328, 21.473], [9.055, 6.179, 19.815], [6.541, 6.036, 14.971], [5.643, 8.717, 12.901], [5.985, 5.716, 15.898], [7.345, 6.198, 17.889], [7.052, 9.527, 15.127], [3.067, 3.779, 15.166], [9.004, 4.816, 15.714], [5.613, 8.73, 19.573], [0.354, 9.266, 15.151], [3.865, 6.296, 17.888], [6.399, 4.619, 12.742], [9.398, 2.777, 14.68], [1.284, 2.009, 16.055], [9.205, 3.79, 15.189], [3.536, 7.1, 16.002]]}, "run_times": ["melt and quench of 2 cells with the learned potential PET-MAD, 64 runs (159 atoms): 2,135 to 7,452 s each on 4 vCPUs (AMD EPYC, Intel Xeon).", "r²SCAN relaxation, 126 runs (159 atoms): 114 to 886 s each on 16 vCPUs (AMD EPYC, Intel Xeon).", "HSE06 single point, 4 runs (159 atoms): 567 to 666 s each on 16 vCPUs (AMD EPYC, Intel Xeon)."]}